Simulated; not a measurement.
{"series": "The residual resistivity of Mo (bcc) with Cr on sites of Mo", "what_changes": "their number", "about": "These values are gathered from the members' own records, and the series may have further members that aren't given here. A pair of members is compared in the methods that have both. The methods disagree on it if two put it in opposite orders, each by more than any stated margin, and it's otherwise too close to tell if one is within that margin. Signs are counted likewise. A percentage is null where the mean size is within the margin. Agreement between methods doesn't show that they're right.", "quantities": [{"quantity": "the residual resistivity, in µΩ·cm", "methods_and_checks": ["The Kubo–Greenwood formula on plane-wave DFT in VASP, with our own extrapolation from an added scattering rate η to none, in three random supercells of about 200 sites, with their atoms at rest after relaxations by a learned potential and then PBEsol. The cells' scatter leaves a value unsure by several per cent or more, in all the methods alike, so close members' order is unsure. We didn't calculate whether a crystal would hold so much disorder. We compared about 680 of our results with about 3 defects for each 100 sites, in PBEsol, with the dilute limit by another method and program, which they needn't match exactly. In hosts with ample carriers, about 530 defects with no spin gave a median of 0.99 times that limit, with four fifths between 0.78 and 1.22 times, and all between 0.3 and 2.5. Another 70 weak scatterers, whose limit is under 5 µΩ·cm, gave 0.8 to 2.3 times, and 34 that were run with spin 0.2 to 1.9. In semimetals and other hosts with few carriers, 46 gave 0.1 to 3.3 times. That leaves out the cases that we call unresolved and ten whose guests lay in another place, and no larger amount was compared. The functionals share these errors, so their spread is no bound on them. This method narrowly passed its lab check on crystals. r²SCAN (or PBEsol, for three with moments) was off by a factor of 1.32 on average, where our limit for passing is 1.35, against the measured residual resistivities of 21 crystals with 2 to 26% of vacancies or solutes. It gave 0.6 to 1.3 times the measured value, but 3.5 times for one nitride whose perfect crystal is unstable. It put in the right order all ten pairs that differ only in amount, and whose measured values differ by over 20%. None had interstitials or exchanged atoms, and none was of NiAl, TiN, Ru, Mo, Rh or Ir."], "members": [{"member": "6.0 for each 100 of all its sites", "note": "In PBEsol, r²SCAN and LDA a higher range of η moves the value by over 20%. Its moments began parallel, and its electrons' spins never flip. Unaligned moments or spin–orbit coupling could raise the value. r²SCAN tends to overestimate metals' moments. ", "PBEsol": 1.1, "r²SCAN": 1.3, "LDA": 1.1}, {"member": "25.0 for each 100 of all its sites", "note": "In r²SCAN the cells differ so much that the value is over 15% unsure. Its moments began parallel, and its electrons' spins never flip. Unaligned moments or spin–orbit coupling could raise the value. r²SCAN tends to overestimate metals' moments. The methods differ by over 30%. It rests on only 2 of the three cells. ", "PBEsol": 3.5, "r²SCAN": 6.3, "LDA": 3.5}], "agreement": {"margin": 2.0, "all methods": {"on_each_member's_sign": {"agree": 1, "disagree": 0, "too_close_to_tell": 1}, "on_each_pair's_order": {"agree": 1, "disagree": 0}}, "r²SCAN against PBEsol": {"on_each_member's_sign": {"agree": 1, "disagree": 0, "too_close_to_tell": 1}, "on_each_pair's_order": {"agree": 1, "disagree": 0}, "mean_difference": 1.5, "mean_absolute_difference_as_percent_of_the_mean_size": 65.2, "mean_absolute_difference_in_changes_between_members_as_percent_of_their_mean_size": 108.3}, "LDA against PBEsol": {"on_each_member's_sign": {"agree": 1, "disagree": 0, "too_close_to_tell": 1}, "on_each_pair's_order": {"agree": 1, "disagree": 0}, "mean_difference": 0.0, "mean_absolute_difference_as_percent_of_the_mean_size": 0.0, "mean_absolute_difference_in_changes_between_members_as_percent_of_their_mean_size": 0.0}}}]}